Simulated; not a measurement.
{"formula": "Y2In3", "space_group": "Fdd2", "property": "electric field gradients and quadrupole couplings", "method": {"name": "r²SCAN", "program": "dft", "known_error": "In our tests on 74 crystals, 83 quadrupole couplings of various elements lay typically 10% from the measured ones, and within 25% four times in five, though small ones can be far off."}, "notes": ["The gradients are for atoms at rest. Vzz is the tensor's principal value of largest size. A coupling is the size of eQVzz/h, for the isotope's tabulated quadrupole moment Q (Stone, IAEA, INDC(NDS)-0833, 2021). A site's number counts its element's sites in the structure's order.", "Spin–orbit coupling is left out, which can move the gradients at and beside In. In our tests it moved some heavy elements' by next to nothing, and Bi's in Bi₂Se₃ by over half."], "caution": "Some of these results are doubtful; see the notes after them.", "values": {"sites": {"Y": {"Vzz_1e21_V_per_m2": -0.88, "asymmetry": 0.45}, "In1": {"Vzz_1e21_V_per_m2": 6.56, "asymmetry": 0.67, "Vzz_axis": "along c", "isotope": "115In", "quadrupole_coupling_size_MHz": 122, "highest_NQR_line_MHz": 19.6}, "In2": {"Vzz_1e21_V_per_m2": 12.6, "asymmetry": 0.57, "Vzz_axis": "at 37° to its shortest bond (to In)", "isotope": "115In", "quadrupole_coupling_size_MHz": 235, "highest_NQR_line_MHz": 38.2}}}, "structure": {"cell": {"a": 10.808, "b": 15.551, "c": 6.229}, "sites": [["Y", "16b", 0.0695, 0.1971, 0], ["In", "8a", 0, 0, 0.1363], ["In", "16b", 0.0651, 0.1152, 0.5104]], "relaxed_in": "r²SCAN", "starting_structure": "a calculated one from the Alexandria database"}, "ground_state": {"method": "r²SCAN", "program": "dft", "energy_above_hull_meV_per_atom": 19, "magnetic_order": "none"}, "notes_on_the_results": {"notes": ["By Löwdin's projections, In1's p orbital along the axis of Vzz holds 0.71 electrons, and the two across it 0.78 each on average; In2's p orbital along the axis of Vzz holds 0.61 electrons, and the two across it 0.85 each on average. These counts move charge from anions to cations, so they compare only between sites with like neighbours, and to about 0.03 electron. In our tests such counts followed large changes of a gradient, but not always those of about 10%.", "At Y, a coarser mesh of k-points may change the gradient by up to a quarter, or by 0.04 × 10²¹ V/m² where it is small."]}, "run_times": {"this_property": ["r²SCAN single point with electric field gradients, 2 runs (10 atoms): 24 s (720 k-points) and 41 s (1,620 k-points) on 16 vCPUs (AMD EPYC).", "r²SCAN single point (10 atoms, 384 k-points): 51 s on 4 vCPUs (AMD EPYC).", "Together these used 21 vCPU-minutes."]}}